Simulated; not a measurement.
{"formula": "CaLaInAl", "space_group": "F-43m", "property": "plasma frequency and Fermi velocity", "method": {"name": "r²SCAN", "program": "The DFT code and BoltzTraP2 26.3.1", "known_error": "In our tests on 28 metals, its plasma frequencies missed the measured ones by 13% in the median and were mostly too high, most of all in the magnets Fe and FeSn, at 1.7 and 2.6 times the measured."}, "notes": ["BoltzTraP2 interpolated the bands from 165 irreducible k-points. The sums over the Fermi surface are at 300 K, without spin–orbit coupling. The plasma frequency is Drude's, unscreened. All electrons are taken to have one mean free path λ, which isn't calculated. Correlations that make electrons heavier are left out."], "values": {"plasma_frequency_eV": 4.56, "rms_fermi_velocity_1e5_m_per_s": 6.21, "resistivity_times_mean_free_path_1e-16_ohm_m2": 15.4}, "structure": {"cell": {"a": 7.681}, "sites": [["Ca", "4a", 0, 0, 0], ["La", "4b", 0.5, 0.5, 0.5], ["In", "4c", 0.25, 0.25, 0.25], ["Al", "4d", 0.75, 0.75, 0.75]], "relaxed_in": "r²SCAN", "starting_structure": "a calculated one from the Alexandria database"}, "ground_state": {"method": "r²SCAN", "program": "dft", "energy_above_hull_meV_per_atom": 114, "magnetic_order": "none"}, "notes_on_the_results": {"notes": ["On their own k-mesh, these sums have 0.58 states per eV and atom at the Fermi level."]}, "run_times": {"this_property": ["r²SCAN single point with band energies, 5 runs (4 atoms, 7×7×7 k-mesh): from 6 s (bands at 35 k-points) to 14 s (bands at 320 k-points) on 4 vCPUs (AMD EPYC), summing to 47 s.", "BoltzTraP2, band interpolation and Boltzmann transport, 3 runs (4 atoms, 4 bands): from 6 s (35 irreducible k-points) to 8 s (165 irreducible k-points) on 4 vCPUs (AMD EPYC), summing to 20 s.", "Together these used 4.5 vCPU-minutes."]}}